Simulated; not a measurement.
{"formula": "Gd2Ta2O7Cl2", "space_group": "C2/m", "property": "altermagnetism and spin splitting", "method": {"name": "r²SCAN", "program": "dft", "known_error": "Its classing of a given order agreed with a second analysis for all 137 antiferromagnets in our tests, so it is as sure as the calculated order and structure."}, "notes": ["These values belong to the calculated collinear order, which may well not be the real one, and another order would have others.", "In the calculated order, spins are opposed in half of the Gd–Gd pairs at 3.83 Å and in all at 3.89 Å. The real crystal's pattern can be another.", "The values leave out spin–orbit coupling.", "The remaining notes are on the crystal's structure and ground state.", "In a wide-gap oxide of Ti, V, Nb, Ta, Mo or W, the gap in r²SCAN is typically 0 to 15% below the measured edge of absorption, by our tests.", "r²SCAN can choose the wrong magnetic order, or give one to a crystal that really has none."], "structure": {"cell": {"a": 15.288, "b": 3.891, "c": 6.842, "beta": 113.97}, "sites": [["Gd", "4i", 0.3056, 0, 0.3374], ["Ta", "4i", 0.0349, 0, 0.3007], ["O", "2a", 0, 0, 0], ["O", "4i", 0.0822, 0, 0.6559], ["O", "4i", 0.1773, 0, 0.4357], ["O", "4i", 0.4516, 0, 0.6565], ["Cl", "4i", 0.3205, 0, 0.9345]], "relaxed_in": "r²SCAN", "starting_structure": "a calculated one from the Open Quantum Materials Database"}, "values": {"is_altermagnet": false, "largest_spin_moment_within_a_sphere_μB": 6.88}, "ground_state": {"method": "r²SCAN", "program": "dft", "energy_above_hull_meV_per_atom": 0, "magnetic_order": "antiferromagnetic"}, "notes_on_the_results": {"notes": ["It isn't an altermagnet, since a translation takes one spin's atoms to the other's, which makes the two spins' bands the same at every k-point. None of the orders that were searched is one."]}}